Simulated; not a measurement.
{"formula": "CaNi4In6", "space_group": "I-42m", "property": "optical response and colour of a metal", "method": {"name": "r²SCAN", "program": "dft", "known_error": "In our tests on 21 metals, its reflectance near 633 nm missed the measured one by 4 percentage points in the median, but by 19 to 28 in copper, TiN and AuAl₂, and in an earlier test by 38 in VN."}, "notes": ["The spectrum is that of independent particles, without local fields or spin–orbit coupling. The free electrons' damping isn't calculated, but taken as 0.1 eV. The transitions between bands are smeared by 0.1 eV, and their lifetimes, which would smooth peaks and dips, are left out.", "A reflectance is a flat surface's at normal incidence, and the colour is that of its mirror reflection in daylight. They and ε are means over polarisations. The film is free-standing and has that mean ε, and the sunlight is AM1.5G. The sphere is far smaller than the wavelength, and a value for a range is a mean over photon energy.", "The lowest plasmon is taken as the first energy at which ε₁ rises through zero with an ε₂ under 2, or under 5 if that zero is sharp. The strongest peak of energy loss can lie far higher. Over 8 eV ε₁ often grazes zero, so the plasmon can be many eV wide, and another zero could have counted. Its energy hasn't been tested against measurement."], "structure": {"cell": {"a": 6.654, "c": 9.547}, "sites": [["Ca", "2a", 0, 0, 0], ["Ni", "8i", 0.1591, 0.1591, 0.4291], ["In", "4c", 0, 0.5, 0], ["In", "8i", 0.1817, 0.1817, 0.7116]], "relaxed_in": "r²SCAN", "starting_structure": "a calculated one from the Alexandria database"}, "values": {"unscreened_plasma_energy_of_free_electrons_eV": 2.35, "least_unscreened_plasma_energy_over_polarisations_eV": 2.23, "polarisation_of_plasmon_and_onset": "none, as they are those of the mean ε", "lowest_plasmon_eV": 11.93, "interband_onset_eV": null, "reflectance_percent": {"450 nm": 58, "550 nm": 57, "633 nm": 56, "650 nm": 56}, "permittivity_at_633_nm": {"ε1": 7.9, "ε2": 28}, "interband_ε2": {"0.5 eV": 29, "0.75 eV": 25, "1 eV": 26, "1.25 eV": 33, "1.5 eV": 26, "2 eV": 28, "3 eV": 18, "5 eV": 6.8}, "colour_CIELAB": {"L*": 80, "a*": 0, "b*": -1, "C*": 1}, "sunlight_absorbed_by_an_opaque_piece_percent": 44, "daylight_through_a_10_nm_film_percent": 16, "width_of_hyperbolic_range_eV": 0.0, "absorption_of_a_small_sphere_in_water_um2_per_um3": {"400 to 700 nm": 11, "700 to 1350 nm": 3.7}, "mean_interband_ε2_from_800_to_2500_nm": 28}, "ground_state": {"method": "r²SCAN", "program": "dft", "energy_above_hull_meV_per_atom": 20, "magnetic_order": "none"}, "notes_on_the_results": {"notes": ["The free electrons' plasma energy is 2.35 eV (2.4 across c and 2.2 along c). The mean ε₁ first rises through zero at 0.49 eV, but with an ε₂ of 35 that is too damped to count as a plasmon. The lowest zero that is sharp, or has little loss, is the plasmon at 11.93 eV.", "Up to 8 eV, the mean ε₂ of the transitions between bands has a local peak of 34 at 1.3 eV. It is already over 1 at 0.3 eV, the lowest energy that is looked at, so no onset is given. A clear window, in which it stays under 1 just above the plasmon, is looked for only where the plasmon lies under 5 eV.", "At 633 nm, depending on the polarisation, it reflects 57% across c and 54% along c, a contrast of 2 points by the unrounded values.", "The absorption of a small sphere of it in water has no strong, clear peak between 0.5 and 5 eV, but rises to 77 μm² per μm³ by 5 eV. The sphere's plasmon needs ε₁ near −3.5 and a small ε₂."]}, "run_times": {"this_property": ["r²SCAN single point with independent-particle optics (11 atoms, 7×7×7 k-mesh, 169 bands, k·p interpolation between the k-points): 2.3 min on 4 vCPUs (AMD EPYC)."]}}